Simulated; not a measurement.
{"formula": "Cs2MgZn3F12", "space_group": "R-3m", "property": "plasma frequency and Fermi velocity", "method": {"name": "r²SCAN", "program": "The DFT code and BoltzTraP2 26.3.1", "known_error": "In our tests on 28 metals, its plasma frequencies missed the measured ones by 13% in the median and were mostly too high, most of all in the magnets Fe and FeSn, at 1.7 and 2.6 times the measured."}, "notes": ["BoltzTraP2 interpolated the bands from 231 irreducible k-points. The sums over the Fermi surface are at 300 K, without spin–orbit coupling. The plasma frequency is Drude's, unscreened. All electrons are taken to have one mean free path λ, which isn't calculated. Correlations that make electrons heavier are left out.", "These are the figures of the magnetic order that is given, and can change much with that order.", "The remaining notes are on the crystal's structure and ground state.", "Without a U, r²SCAN can turn an insulating oxide or halide with moments into a metal.", "r²SCAN can give a metal moments that are too large, or that the real one lacks, and can choose the wrong order."], "values": {"plasma_frequency_eV": 1.25, "rms_fermi_velocity_1e5_m_per_s": 1.82, "resistivity_times_mean_free_path_1e-16_ohm_m2": 62.1, "lowest_plasma_frequency_eV": 0.83, "highest_plasma_frequency_eV": 1.42, "resistivity_times_mean_free_path_along_best_axis_1e-16_ohm_m2": 50.0, "resistivity_times_mean_free_path_along_worst_axis_1e-16_ohm_m2": 121, "spin_polarisation_of_current_percent": -100}, "structure": {"cell": {"a": 7.335, "c": 17.552}, "sites": [["Cs", "6c", 0, 0, 0.3745], ["Mg", "3a", 0, 0, 0], ["Zn", "9d", 0.5, 0, 0.5], ["F", "18h", 0.1289, 0.8711, 0.1883], ["F", "18h", 0.1309, 0.8691, 0.9393]], "relaxed_in": "r²SCAN", "starting_structure": "a calculated one from the Alexandria database"}, "ground_state": {"method": "r²SCAN", "program": "dft", "energy_above_hull_meV_per_atom": 5, "magnetic_order": "ferromagnetic"}, "notes_on_the_results": {"notes": ["The plasma frequency is 1.42 eV in the ab plane and 0.83 along c, with a root mean square of 1.25.", "The resistivity times λ is 50.0 × 10⁻¹⁶ Ω m² in the ab plane and 121 along c, with a harmonic mean of 62.1.", "The mean plasma frequency is 0.01 eV for the majority spin and 1.25 eV for the minority spin, which add in squares. In these sums the two spins have 0.00 and 0.27 states per eV and atom. With one relaxation time, the current's spin polarisation is 100%, in favour of the minority spin.", "The remaining notes are on the crystal's structure and ground state.", "The ground state's Fermi level lies about 0.5 eV below a gap of about 6.0 eV, with 2 holes between them for every 18 atoms."]}, "run_times": {"this_property": ["r²SCAN single point with band energies, 5 runs (18 atoms, 400 k-points, spin-polarised): from 36 s (bands at 44 k-points) to 2.3 min (bands at 320 k-points) on 16 vCPUs (Intel Xeon), summing to 6.5 min.", "BoltzTraP2, band interpolation and Boltzmann transport, 3 runs (18 atoms, 8 bands): from 3 s (44 irreducible k-points) to 4 s (231 irreducible k-points) on 4 vCPUs (AMD EPYC), summing to 11 s.", "Together these used 1.7 vCPU-hours."]}}